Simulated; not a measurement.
{"formula": "C11H11F2NO3", "space_group": "P2_1", "property": "orbital make-up of the electronic states", "method": {"name": "r²SCAN+rVV10, with Löwdin's projections of the states", "program": "our DFT code", "known_error": "In our tests on 61 crystals, our DFT code and VASP agreed within 0.05 eV on a centre and 1 point on a share nine times in ten, but another choice of orbitals often changes a share by 10 to 60% of itself, and typically moves a centre by 0.1 eV, or by 0.3 for an early metal's d and 0.7 for a metal's p."}, "notes": ["Our DFT code projects the states on free atoms' orbitals, made orthogonal by Löwdin's method, and our own script averages over energy, so counts and shares are approximate.", "A shell's centre is the mean energy of the middle 80% of its filled states, over all its element's atoms, and its marks are the means around their 10% and 90% points. Its count includes its share of the bonds, so a formally empty shell has one too.", "Energies are from the valence-band top, and states are counted down to −12 eV. A shell may have gaps between its marks, so its centre is a mean and needn't be a level. Weight in a distant band can pull a mark far out, and the centre too.", "The shares of the highest filled and the lowest empty state are means over any states that are degenerate with them. Those within 0.3 eV can differ, since a flatter band nearby can outweigh that state.", "The rest of the states lies in shells that aren't named, such as most elements' outer s, or in no orbital, as between the atoms.", "The remaining notes are on the crystal's structure and ground state.", "In a crystal of molecules, the gap in r²SCAN+rVV10 was typically 35 to 45% narrower than by G₀W₀ in our tests."], "caution": "Some of these results are doubtful; see the notes after them.", "values": {"filled_shells": {"C 2p": {"electrons_per_atom": 2.6, "centre_eV": -4.82, "lower_mark_eV": -9.3, "upper_mark_eV": -1.1}, "H 1s": {"electrons_per_atom": 0.6, "centre_eV": -5.47, "lower_mark_eV": -10.4, "upper_mark_eV": -2.9}, "O 2p": {"electrons_per_atom": 4.6, "centre_eV": -3.86, "lower_mark_eV": -8.1, "upper_mark_eV": -1.1}, "N 2p": {"electrons_per_atom": 3.8, "centre_eV": -5.69, "lower_mark_eV": -10.2, "upper_mark_eV": -1.1}, "F 2p": {"electrons_per_atom": 5.2, "centre_eV": -5.53, "lower_mark_eV": -8.9, "upper_mark_eV": -3.5}}, "shares_within_0.3_eV_of_the_valence_band_top_percent": {"C 2p": 77, "N 2p": 10, "O 2p": 6, "H 1s": 5, "the rest": 1}, "shares_within_0.3_eV_of_the_conduction_band_bottom_percent": {"C 2p": 80, "O 2p": 8, "H 1s": 4, "F 2p": 2, "the rest": 7}, "shares_of_the_highest_filled_state_percent": {"C 2p": 80, "N 2p": 8, "H 1s": 5, "O 2p": 5, "the rest": 1}, "shares_of_the_lowest_empty_state_percent": {"C 2p": 83, "H 1s": 5, "O 2p": 4, "F 2p": 2, "the rest": 6}}, "structure": {"cell": {"a": 4.77, "b": 8.276, "c": 13.244, "beta": 89.2}, "sites": [["C", "2a", 0.0248, 0, 0.2003], ["C", "2a", 0.0685, 0.1795, 0.2051], ["C", "2a", 0.0285, 0.7495, 0.6919], ["C", "2a", 0.0773, 0.1706, 0.7972], ["C", "2a", 0.0955, 0.7382, 0.2747], ["C", "2a", 0.1446, 0.9036, 0.2747], ["C", "2a", 0.1455, 0.4306, 0.8724], ["C", "2a", 0.2015, 0.2653, 0.8715], ["C", "2a", 0.2173, 0.971, 0.4501], ["C", "2a", 0.394, 0.1898, 0.9465], ["C", "2a", 0.3872, 0.0582, 0.5266], ["H", "2a", 0.0691, 0.3834, 0.4208], ["H", "2a", 0.1177, 0.0418, 0.7958], ["H", "2a", 0.1911, 0.6633, 0.3317], ["H", "2a", 0.2415, 0.5074, 0.9284], ["H", "2a", 0.2624, 0.1596, 0.5554], ["H", "2a", 0.2877, 0.0932, 0.9884], ["H", "2a", 0.4703, 0.2778, 0.0008], ["H", "2a", 0.425, 0.6359, 0.0924], ["H", "2a", 0.4263, 0.9759, 0.5892], ["H", "2a", 0.476, 0.0444, 0.3357], ["H", "2a", 0.4162, 0.6034, 0.5047], ["O", "2a", -0.0034, 0.899, 0.4746], ["O", "2a", 0.1369, 0.3576, 0.3458], ["O", "2a", 0.2476, 0.7025, 0.6538], ["N", "2a", 0.3033, 0.9759, 0.353], ["F", "2a", 0.0815, 0.7576, 0.8676], ["F", "2a", 0.343, 0.2178, 0.1871]], "relaxed_in": "r²SCAN+rVV10", "starting_structure": "a measured one from the Crystallography Open Database"}, "ground_state": {"method": "r²SCAN+rVV10", "program": "our DFT code", "energy_above_hull_meV_per_atom": 227, "magnetic_order": "none"}, "notes_on_the_results": {"notes": ["What a shell has below the lowest energy that is counted, as in the 2s bands of N, O and F, is left out, so its count can be short. That limit may run through a band here, so the marks and centres of H 1s and N 2p may depend on it.", "The remaining notes are on the crystal's structure and ground state.", "Its volume ends 7% smaller than in the measured structure from which it began. The calculation leaves out thermal and zero-point expansion."]}, "run_times": {"this_property": ["Our DFT code, r²SCAN+rVV10 single point with density of states (56 atoms, 54 k-points, 420-point k-mesh for the density of states): 2.7 min on 16 vCPUs (AMD EPYC)."]}}